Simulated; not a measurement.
{"formula": "Tb2Te3", "space_group": "Fddd", "property": "relaxed structure and formation energy", "method": {"name": "r²SCAN+rVV10", "program": "our DFT code", "known_error": "On compounds with a large volume per atom in our tests, it missed measured formation enthalpies by 0.06 eV per atom and volumes by 1.7% on average. Its competing phases and elements may have used any of our builds. Put on one zero, their energies agreed within 0.13 meV per atom in nine of ten, but about one magnetic run in fifty ended in another state."}, "notes": ["A learned potential took the relaxation's first steps, and DFT finished it. No distortion of lower symmetry was looked for, except any that an order of spins or orbitals brings, so the crystal may be unstable against one.", "The values with spin–orbit coupling rest on a further run, with no atom moved. All the others leave it out. In our tests on six compounds, our DFT code and VASP differed by 0.01 eV per atom on average in the coupling's effect on the formation energy.", "The hull is built from a list of measured and predicted phases of these elements, in the same method. Most of those were relaxed by a learned potential and then loosely by DFT, which in a few left the potential's cell as it was.", "A label such as Tb1 counts that element's sites, in the structure's order.", "Tb is calculated as trivalent, with its 4f electrons held in the core, so their moment and levels are left out. Its PAW file is pslibrary's, regenerated with an added f projector that was set by agreement with VASP.", "Holding 4f in the core leaves false steps in formation energy from one lanthanide to the next. The energy above the hull mostly cancels these steps. A frozen 4f shell overstates the lanthanides' contraction. In our r²SCAN tests against measured cells, insulators' volumes were typically 2% too large with Pr or Nd and 1 to 2% too small with Dy to Tm, against 0.5% too large with Y, La or Lu.", "Without spin–orbit coupling, a narrow gap in r²SCAN+rVV10 of a compound of Sb, Te, Hg or Tl can be too wide as well as too narrow.", "With spin–orbit coupling a gap in r²SCAN+rVV10 is usually too narrow, so it needn't be nearer the real one than the gap without.", "Its values with spin–orbit coupling are our DFT code's without it, plus the changes that VASP finds in r²SCAN, since our DFT code can't add it with our PAW files that hold 4f electrons in the core."], "structure": {"origin_choice": 2, "cell": {"a": 8.693, "b": 12.268, "c": 26.047}, "sites": [["Tb", "16g", 0.125, 0.125, 0.042], ["Tb", "16g", 0.125, 0.125, 0.3755], ["Te", "16e", 0.3776, 0.125, 0.125], ["Te", "32h", 0.1244, 0.3759, 0.2082]], "relaxed_in": "r²SCAN+rVV10", "before_relaxation": {"source": "a calculated one from the Materials Project", "space_group": "Fddd", "origin_choice": 2, "cell": {"a": 8.779, "b": 12.37, "c": 26.241}, "sites": [["Tb", "16g", 0.125, 0.125, 0.0418], ["Tb", "16g", 0.125, 0.125, 0.376], ["Te", "16e", 0.3743, 0.125, 0.125], ["Te", "32h", 0.1222, 0.3743, 0.2075]]}}, "values": {"formation_energy_eV_per_atom": -1.684, "energy_above_hull_meV_per_atom": 0, "band_gap_eV": 0.77, "gap_is_direct": true, "least_direct_gap_eV": 0.77, "density_g_per_cm3": 6.7, "volume_Å3_per_atom": 34.72, "magnetic_order_without_4f_moments": "none", "formation_energy_with_spin_orbit_eV_per_atom": -1.667, "band_gap_with_spin_orbit_eV": 0.46, "least_direct_gap_with_spin_orbit_eV": 0.46, "dimensions_of_bonding": 3, "is_polar": false, "nearest_neighbours_Å": {"Tb–Te": 3.06}, "neighbours": {"Tb1": "6 Te at 3.08 Å [TbTe₆ octahedron]", "Tb2": "6 Te (2 at 3.06 and 4 at 3.07 Å) [TbTe₆ octahedron]", "Te1": "4 Tb (2 at 3.07 and 2 at 3.08 Å)", "Te2": "4 Tb (1 at 3.06, 1 at 3.07 and 2 at 3.08 Å)"}, "lowest_mixture_of_other_formulas": [{"formula": "Tb3Te4", "space_group": "C2/m", "share_of_atoms": 0.6, "formation_energy_eV_per_atom": -1.691, "structure_is_by_analogy": true}, {"formula": "Tb5Te9", "space_group": "P-4", "share_of_atoms": 0.4, "formation_energy_eV_per_atom": -1.527, "structure_is_from": "the Materials Project"}], "energy_above_that_mixture_meV_per_atom": -58}, "notes_on_the_results": {"notes": ["Through its 6 Te, Tb1 shares edges with 8 Tb, and corners with 2 Tb (Tb–Te–Tb 179°). Through its 6 Te, Tb2 shares edges with 7 Tb, and corners with 4 Tb (Tb–Te–Tb 179°).", "The formation energy is relative to hcp Tb (taken without spin, though weak 5d moments would lower that metal by about 20 meV per atom in r²SCAN with 4f frozen) and trigonal Te.", "Learned potentials relaxed some other structures of this formula and put them higher, and DFT didn't calculate them, so one may still be lower. The nearest are in space groups Pnma and I-42d, and are estimated to lie about 5 and 50 meV per atom higher.", "The relaxed crystal is itself among the listed phases, one from the Materials Project, and the Materials Project or the COD lists a sample in its space group.", "No moments survive from a start with parallel spins.", "The band gap is direct, at Γ. The conduction bands are as low at the zone-boundary point k = (0, 1, 0), to within 0.01 eV. Here k is in the reciprocal axes of the conventional cell.", "In VASP's r²SCAN, the gap with spin–orbit coupling is 0.50 eV, against 0.82 eV without it. Its band edges weren't searched for again with spin–orbit coupling, so its gap with that may be too wide."]}, "run_times": {"relaxation_and_ground_state": ["The learned potential PET-OMat, first guess at the structure, which DFT may not use (20 atoms): 8 s on 4 vCPUs (AMD EPYC).", "Our DFT code, r²SCAN+rVV10 single point, 3 runs (20 atoms): from 29 s (75 k-points) to 53 s (72 k-points) on 4 vCPUs, summing to 1.9 min.", "Our DFT code, r²SCAN+rVV10 relaxation (20 atoms, 32 k-points, 5 steps): 2.0 min on 4 vCPUs (AMD EPYC 7R43).", "Our DFT code, r²SCAN+rVV10 single point with band energies, 2 runs (20 atoms, 32 k-points): 20 s (bands at 8 k-points) and 46 s (bands at 45 k-points) on 4 vCPUs."]}}